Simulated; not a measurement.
{"material": "amorphous SiO₂/largely crystalline HfO₂ with an oxide layer of 50% Be and 50% Cs", "family": "dipole layers between amorphous silica and largely crystalline hafnia", "design": {"dopant": "Cs", "codopant": "Be", "share": 50}, "added_cations_1e14_per_cm2": {"Be": 3.63, "Cs": 3.63}, "method": "Learned potentials made this structure. NEP89 quenched the two films, and PET-MAD relaxed them, and then, with every mass set to 25 u, melted the middle of the stack at 5000 K, held it at 3200 K for 4.5 ps, cooled it to 1400 K in 9 ps and then to 100 K, and relaxed it. r²SCAN at 500 eV (PAW, Γ point, dipole correction) then relaxed it for up to 12 steps, towards 0.12 eV/Å. Atoms tagged 0 stayed where the potentials put them, and those tagged 2 moved as one body. The undoped stacks' and crystalline oxides' values were calculated beforehand in the DFT code, with the same PAW files. A threshold shift is the vacuum step of a blank, which is the same stack with a layer of HfO₂, less this stack's.", "check_against_measurements": "This method missed its check: for six elements, differences between mean shifts were 0.32 V off, where 0.25 was allowed and predicting no change gives 0.44. That supports a large change's direction, and not its size. The other quantities are unchecked. No measured shift was compared for Be. No measured shift was compared for Cs.", "limits": "There is no silicon channel, gate metal or fixed charge, and the layer was put at the interface by hand. The potentials have no explicit long-range electrostatics. PET-MAD's energies favour large dipoles more than r²SCAN's do, so it probably exaggerates differences between layers. The slab's free faces can set its gap. The melt's height is fixed by an assumed volume for each oxide, which the added thickness mostly repeats.", "note": "This is one small glass. Its step scatters from glass to glass by 0.6 to 1.2 V, depending on the layer, so only the mean of many is a prediction. A state's shares are as the DFT code divides it among the atoms, and another division would give other shares.", "zero_of_the_shifts": "The blank only adds HfO₂ to HfO₂, which should shift nothing, yet its vacuum step lies 0.26 ± 0.05 V from that of the stack with no layer, for an unknown cause. So the zero of these shifts is unsure by about that much, and those from the blank were mostly more negative than the measured ones.", "threshold_shift_of_all_cells_V": {"mean": -1.373, "standard_error": 0.101, "cells": 124, "mean_from_the_stack_with_no_layer": -1.105}, "r2SCAN": {"vacuum_step_hafnia_less_silica_eV": 1.072, "slab_gap_eV": 3.275, "highest_filled_state_shares": {"O": 0.95, "Si": 0.0, "Hf": 0.05, "Be": 0.0, "Cs": 0.0}, "lowest_empty_state_shares": {"O": 0.72, "Si": 0.26, "Hf": 0.0, "Be": 0.0, "Cs": 0.01}, "threshold_shift_V": -3.0, "largest_force_left_eV_per_angstrom": 0.094, "dopants": {"Be": {"effective_coordination_number": 3.17, "oxygen_bond_angstrom": 1.559, "share_of_its_oxygens_on_Si": 0.18, "share_of_its_oxygens_on_Hf": 0.82}, "Cs": {"effective_coordination_number": 6.8, "oxygen_bond_angstrom": 3.164, "share_of_its_oxygens_on_Si": 0.41, "share_of_its_oxygens_on_Hf": 0.73}}, "Si_O_Si_bridges": 46, "oxygens_on_one_Si": 4, "O_O_bonds": 0}, "structure_from_the_learned_potentials": {"cell_angstrom": [10.5, 10.5, 29.0], "elements": "O O O O Si O O Si Si Si O O Si O O O O Si Si O O O O O Si Si O Si O O O O O Si Si Si O Si Si Si Si O O O O O O Si O O O O O O O O O O Si Si Si O O Si O O Si O O O Si O O O O O Hf O O Hf O O O O Hf O O O O O O O Hf O Hf O Hf O O Hf O O Hf Hf Hf Hf O Hf Hf O O Hf O O Hf O O O O O O Hf Hf O Hf O O O O O Hf Hf Hf O O Hf O Hf O O Hf O O O Be O O Cs Be Be O O Cs O O Cs Cs Be", "tags": "10110100000110001001000101100101011111111000110110010101111011101001000121111222212212211111221112221112111221121212212121112112121222221221122211111111111111", "positions_angstrom": [[2.118, 7.225, 10.231], [8.428, 9.501, 7.421], [1.208, 2.514, 9.664], [1.8, 6.177, 12.618], [6.46, 1.243, 5.945], [6.735, 3.469, 12.434], [7.334, 5.438, 5.662], [0.918, 10.482, 6.459], [5.293, 10.36, 8.19], [8.407, 6.592, 6.12], [3.147, 2.494, 6.028], [9.954, 5.546, 13.32], [7.275, 8.174, 11.267], [2.041, 4.934, 5.998], [6.105, 4.55, 7.912], [6.341, 0.931, 7.537], [5.186, 10.454, 9.768], [0.314, 2.493, 8.272], [7.405, 8.448, 8.117], [1.619, 9.956, 10.009], [0.814, 1.424, 7.182], [8.409, 8.034, 5.29], [5.873, 8.886, 7.728], [4.637, 5.405, 9.984], [0.693, 5.272, 6.866], [5.192, 10.368, 11.363], [5.447, 1.31, 12.048], [3.574, 0.929, 6.073], [9.287, 2.164, 8.665], [5.351, 2.974, 9.998], [3.861, 0.274, 7.549], [3.681, 10.07, 11.803], [2.281, 0.068, 5.561], [0.302, 9.47, 9.165], [2.465, 7.376, 11.785], [0.508, 5.257, 12.167], [4.856, 5.13, 12.637], [0.745, 6.688, 9.562], [8.966, 1.376, 10.041], [6.037, 4.521, 13.59], [2.136, 10.213, 11.484], [7.872, 6.982, 7.612], [10.147, 10.115, 5.51], [5.003, 0.852, 5.275], [6.224, 9.28, 11.894], [10.285, 7.978, 9.485], [0.218, 3.897, 7.531], [6.274, 2.45, 11.249], [1.656, 1.168, 11.994], [9.927, 5.966, 6.095], [1.153, 6.205, 8.094], [6.525, 6.73, 11.271], [7.592, 0.254, 5.284], [10.108, 9.756, 13.823], [3.555, 4.084, 8.039], [7.452, 1.585, 10.512], [4.056, 7.372, 11.826], [5.416, 3.918, 14.937], [0.828, 2.382, 11.255], [6.264, 4.364, 6.28], [5.041, 6.126, 11.376], [9.606, 10.418, 9.729], [0.11, 5.615, 10.617], [4.898, 4.13, 8.952], [9.766, 2.003, 11.318], [6.743, 2.852, 5.83], [3.355, 4.049, 6.413], [1.058, 3.714, 12.136], [0.94, 9.397, 7.663], [4.732, 4.597, 5.724], [8.635, 9.6, 5.812], [7.51, 8.551, 9.713], [4.631, 9.441, 21.91], [1.383, 8.598, 15.13], [3.653, 9.834, 17.814], [6.931, 4.816, 17.527], [8.816, 6.08, 14.878], [7.4, 0.695, 23.669], [2.102, 9.439, 21.704], [0.86, 2.442, 23.292], [7.399, 7.697, 23.681], [1.709, 8.805, 12.354], [7.399, 4.19, 23.676], [4.956, 4.195, 23.718], [4.718, 0.991, 18.208], [4.956, 7.689, 23.721], [4.635, 2.444, 21.905], [6.792, 7.817, 18.62], [8.74, 0.792, 20.015], [9.3, 5.249, 18.36], [3.148, 4.095, 20.108], [8.452, 2.555, 17.886], [6.104, 2.442, 23.298], [9.878, 9.441, 21.912], [5.246, 3.779, 17.06], [8.904, 7.599, 20.008], [7.35, 2.382, 19.608], [4.958, 0.694, 23.721], [7.351, 5.95, 21.72], [6.103, 9.441, 23.302], [7.085, 5.672, 14.009], [3.275, 7.737, 19.971], [9.936, 1.124, 18.221], [0.854, 5.942, 23.294], [2.182, 2.385, 19.537], [10.146, 9.122, 15.985], [9.902, 7.092, 16.552], [3.516, 7.692, 22.189], [6.099, 5.943, 23.302], [5.575, 2.866, 18.915], [8.088, 4.155, 20.172], [8.764, 7.693, 22.203], [0.444, 3.053, 18.731], [7.349, 9.443, 21.716], [7.223, 5.915, 19.379], [4.633, 5.944, 21.902], [10.212, 4.196, 23.723], [3.865, 5.241, 17.337], [2.153, 7.695, 23.668], [8.992, 9.654, 17.895], [9.88, 5.945, 21.908], [2.424, 9.488, 19.338], [7.694, 9.348, 19.409], [1.033, 8.601, 18.2], [3.519, 4.193, 22.186], [6.375, 0.352, 19.154], [5.346, 5.709, 19.512], [2.106, 2.444, 21.704], [1.064, 0.609, 19.287], [2.153, 4.189, 23.661], [3.4, 5.83, 19.215], [3.521, 0.692, 22.187], [8.767, 4.194, 22.201], [10.213, 0.693, 23.721], [9.882, 2.446, 21.909], [0.858, 9.439, 23.293], [1.218, 5.708, 18.763], [8.77, 0.693, 22.198], [2.153, 0.69, 23.657], [9.002, 4.449, 15.872], [10.272, 7.102, 18.508], [2.103, 5.948, 21.708], [10.21, 7.69, 23.725], [7.355, 2.448, 21.714], [8.932, 8.808, 13.497], [10.493, 0.608, 16.392], [3.212, 2.416, 17.842], [1.66, 4.838, 15.637], [8.462, 4.228, 17.336], [0.137, 4.544, 18.736], [8.514, 8.221, 14.866], [8.577, 8.239, 12.149], [2.756, 0.945, 15.179], [5.413, 1.757, 16.527], [3.492, 0.767, 20.043], [5.232, 7.782, 16.154], [8.0, 1.738, 14.819], [0.921, 9.004, 13.782]]}, "structure_after_r2SCAN": {"cell_angstrom": [10.5, 10.5, 29.0], "elements": "O O O O Si O O Si Si Si O O Si O O O O Si Si O O O O O Si Si O Si O O O O O Si Si Si O Si Si Si Si O O O O O O Si O O O O O O O O O O Si Si Si O O Si O O Si O O O Si O O O O O Hf O O Hf O O O O Hf O O O O O O O Hf O Hf O Hf O O Hf O O Hf Hf Hf Hf O Hf Hf O O Hf O O Hf O O O O O O Hf Hf O Hf O O O O O Hf Hf Hf O O Hf O Hf O O Hf O O O Be O O Cs Be Be O O Cs O O Cs Cs Be", "tags": "10110100000110001001000101100101011111111000110110010101111011101001000121111222212212211111221112221112111221121212212121112112121222221221122211111111111111", "positions_angstrom": [[2.26, 7.084, 10.184], [8.428, 9.501, 7.421], [1.23, 2.413, 9.632], [1.91, 5.985, 12.524], [6.46, 1.243, 5.945], [6.887, 3.337, 12.211], [7.334, 5.438, 5.662], [0.918, 10.482, 6.459], [5.293, 10.36, 8.19], [8.407, 6.592, 6.12], [3.147, 2.494, 6.028], [10.029, 5.264, 13.183], [7.323, 8.086, 11.258], [2.041, 4.934, 5.998], [6.105, 4.55, 7.912], [6.341, 0.931, 7.537], [5.158, 10.378, 9.76], [0.314, 2.493, 8.272], [7.405, 8.448, 8.117], [1.75, 9.854, 9.967], [0.814, 1.424, 7.182], [8.409, 8.034, 5.29], [5.873, 8.886, 7.728], [4.673, 5.317, 10.053], [0.693, 5.272, 6.866], [5.226, 10.275, 11.356], [5.472, 1.243, 11.963], [3.574, 0.929, 6.073], [9.287, 2.164, 8.665], [5.381, 2.879, 9.874], [3.861, 0.274, 7.549], [3.734, 9.957, 11.837], [2.281, 0.068, 5.561], [0.389, 9.414, 9.188], [2.589, 7.203, 11.747], [0.628, 5.069, 12.084], [5.015, 4.955, 12.696], [0.83, 6.625, 9.588], [9.002, 1.308, 10.007], [6.194, 4.144, 13.532], [2.197, 10.056, 11.474], [7.872, 6.982, 7.612], [10.147, 10.115, 5.51], [5.003, 0.852, 5.275], [6.266, 9.192, 11.878], [10.389, 7.932, 9.562], [0.218, 3.897, 7.531], [6.316, 2.322, 11.104], [1.637, 0.984, 11.962], [9.927, 5.966, 6.095], [1.153, 6.205, 8.094], [6.607, 6.624, 11.261], [7.592, 0.254, 5.284], [10.284, 9.238, 13.841], [3.555, 4.084, 8.039], [7.462, 1.398, 10.39], [4.167, 7.218, 11.886], [5.589, 3.278, 14.721], [0.87, 2.23, 11.225], [6.264, 4.364, 6.28], [5.157, 5.978, 11.458], [9.703, 10.383, 9.696], [0.207, 5.48, 10.553], [4.898, 4.13, 8.952], [9.784, 1.939, 11.291], [6.743, 2.852, 5.83], [3.355, 4.049, 6.413], [1.223, 3.549, 12.056], [0.94, 9.397, 7.663], [4.732, 4.597, 5.724], [8.635, 9.6, 5.812], [7.532, 8.514, 9.705], [5.125, 8.525, 21.632], [1.689, 7.929, 14.881], [4.064, 9.015, 17.505], [7.403, 3.949, 17.216], [9.056, 5.415, 14.91], [7.894, -0.221, 23.392], [2.596, 8.523, 21.426], [1.354, 1.525, 23.014], [7.894, 6.781, 23.404], [1.799, 8.611, 12.249], [7.894, 3.274, 23.398], [5.45, 3.279, 23.44], [5.189, 0.135, 17.909], [5.45, 6.773, 23.443], [5.129, 1.527, 21.627], [7.28, 6.91, 18.363], [9.184, -0.097, 19.768], [9.778, 4.362, 18.072], [3.652, 3.185, 19.845], [8.911, 1.7, 17.624], [6.599, 1.526, 23.021], [10.372, 8.525, 21.635], [5.629, 2.978, 16.878], [9.385, 6.71, 19.754], [7.806, 1.488, 19.35], [5.452, -0.222, 23.443], [7.845, 5.034, 21.443], [6.597, 8.525, 23.024], [7.248, 5.205, 14.098], [3.781, 6.87, 19.68], [10.412, 0.309, 18.054], [1.349, 5.026, 23.017], [2.672, 1.499, 19.292], [10.495, 8.383, 15.895], [10.294, 6.307, 16.374], [4.011, 6.776, 21.912], [6.593, 5.026, 23.024], [6.041, 1.971, 18.656], [8.566, 3.248, 19.881], [9.258, 6.777, 21.925], [0.925, 2.176, 18.505], [7.844, 8.527, 21.439], [7.692, 5.008, 19.124], [5.128, 5.028, 21.624], [10.706, 3.279, 23.445], [4.241, 4.443, 17.105], [2.647, 6.779, 23.39], [9.441, 8.834, 17.694], [10.374, 5.029, 21.631], [2.895, 8.62, 19.074], [8.138, 8.458, 19.18], [1.475, 7.724, 17.967], [4.014, 3.277, 21.909], [6.841, -0.557, 18.814], [5.82, 4.727, 19.187], [2.6, 1.528, 21.426], [1.541, -0.272, 19.088], [2.647, 3.273, 23.383], [3.849, 4.948, 19.006], [4.016, -0.224, 21.909], [9.262, 3.278, 21.924], [10.707, -0.223, 23.443], [10.376, 1.529, 21.631], [1.352, 8.523, 23.016], [1.693, 4.816, 18.532], [9.264, -0.223, 21.921], [2.647, -0.226, 23.38], [9.444, 3.64, 15.574], [10.757, 6.206, 18.314], [2.598, 5.032, 21.43], [10.705, 6.774, 23.448], [7.849, 1.532, 21.437], [9.111, 8.295, 13.524], [10.991, -0.171, 16.255], [3.691, 1.589, 17.586], [2.152, 4.443, 15.279], [8.926, 3.338, 17.056], [0.617, 3.659, 18.449], [8.784, 7.571, 14.837], [8.634, 8.122, 12.105], [3.092, 0.343, 15.016], [5.845, 0.985, 16.233], [3.999, -0.122, 19.749], [5.574, 7.054, 15.978], [8.338, 1.084, 14.565], [1.108, 8.571, 13.695]]}, "run_times": ["melt and quench of 2 cells with the learned potential PET-MAD, 64 runs (158 atoms): 2,095 to 4,221 s each on 4 vCPUs (AMD EPYC, Intel Xeon).", "r²SCAN relaxation, 125 runs (158 atoms): 93 to 1,151 s each on 16 vCPUs (AMD EPYC, Intel Xeon).", "HSE06 single point, 4 runs (158 atoms): 336 to 896 s each on 16 vCPUs (AMD EPYC, Intel Xeon)."]}